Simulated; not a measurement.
{"formula": "Na3Ca2NbS6", "space_group": "C2/m", "property": "relaxed structure and formation energy", "method": {"name": "r²SCAN", "program": "dft", "known_error": "On compounds other than oxides and halides in our tests, it missed measured formation enthalpies by 0.06 eV per atom and volumes by 1.6% on average. Its competing phases and elements may have used any of our builds. Put on one zero, their energies agreed within 0.13 meV per atom in nine of ten, but about one magnetic run in fifty ended in another state."}, "notes": ["A learned potential took the relaxation's first steps, and DFT finished it. No distortion of lower symmetry was looked for, except any that an order of spins or orbitals brings, so the crystal may be unstable against one.", "The hull is built from a list of measured and predicted phases of these elements, in the same method. Most of those were relaxed by a learned potential and then loosely by DFT, which in a few left the potential's cell as it was.", "In our tests the cohesive energies of 22 transition metals missed by 0.4 eV per atom on average, and a compound carries its elements' errors in proportion.", "A label such as Na1 counts that element's sites, in the structure's order.", "The formation energy is relative to bcc Na, fcc Ca, bcc Nb and orthorhombic S₈.", "Our list of phases has no other structure of this formula, so none was compared.", "The gap in r²SCAN is typically 20 to 30% too narrow, by our tests."], "structure": {"cell": {"a": 6.782, "b": 11.751, "c": 6.913, "beta": 109.34}, "sites": [["Na", "2a", 0, 0, 0], ["Na", "4g", 0, 0.3308, 0], ["Ca", "4h", 0, 0.1667, 0.5], ["Nb", "2d", 0, 0.5, 0.5], ["S", "4i", 0.2754, 0, 0.7201], ["S", "8j", 0.2252, 0.3496, 0.7242]], "relaxed_in": "r²SCAN", "before_relaxation": {"source": "a calculated one from the Alexandria database", "space_group": "C2/m", "cell": {"a": 6.809, "b": 11.804, "c": 6.984, "beta": 109.23}, "sites": [["Na", "2a", 0, 0, 0], ["Na", "4g", 0, 0.3315, 0], ["Ca", "4h", 0, 0.1668, 0.5], ["Nb", "2d", 0, 0.5, 0.5], ["S", "4i", 0.2746, 0, 0.7188], ["S", "8j", 0.225, 0.3495, 0.7232]]}}, "values": {"formation_energy_eV_per_atom": -1.674, "energy_above_hull_meV_per_atom": 29, "cohesive_energy_eV_per_atom": 4.3, "band_gap_eV": 1.38, "gap_is_direct": false, "least_direct_gap_eV": 1.52, "density_g_per_cm3": 2.78, "volume_Å3_per_atom": 21.66, "magnetic_order": "none", "dimensions_of_bonding": 3, "is_polar": false, "nearest_neighbours_Å": {"Nb–S": 2.48, "Ca–S": 2.79, "Na–S": 2.81}, "neighbours": {"Na1": "6 S (4 at 2.81 and 2 at 3.10 Å) [NaS₆ octahedron, uneven bonds, angles 78 to 102°]", "Na2": "6 S (2 at 2.82, 2 at 2.84 and 2 at 3.04 Å) [NaS₆ octahedron, angles 77 to 97°]", "Ca": "6 S (4 at 2.79 and 2 at 2.80 Å) [CaS₆ octahedron, angles 79 to 96°]", "Nb": "6 S (2 at 2.48 and 4 at 2.51 Å) [NbS₆ octahedron]", "S1": "1 Nb at 2.48 Å, 2 Ca at 2.79 Å and 3 Na (2 at 2.84 and 1 at 3.10 Å)", "S2": "1 Nb at 2.51 Å, 2 Ca at 2.79 and 2.80 Å and 3 Na (1 at 2.81, 1 at 2.82 and 1 at 3.04 Å)"}, "shortest_distances_of_other_pairs_Å": {"Na–Na": 3.89, "Ca–Ca": 3.92, "Ca–Nb": 3.92, "Na–Ca": 3.96, "Na–Nb": 3.96}, "lowest_mixture_of_other_formulas": [{"formula": "Na3NbS4", "space_group": "Fdd2", "share_of_atoms": 0.667, "formation_energy_eV_per_atom": -1.324, "structure_is_from": "the Materials Project"}, {"formula": "CaS", "space_group": "Fm-3m", "share_of_atoms": 0.333, "formation_energy_eV_per_atom": -2.461, "structure_is_from": "the Materials Project"}], "energy_above_that_mixture_meV_per_atom": 29}, "notes_on_the_results": {"notes": ["Through its 6 S, each Na shares edges with 6 Na, 4 Ca and 2 Nb, and corners with 4 Ca and 2 Nb. Through its 6 S, Ca shares edges with 6 Na, 3 Ca and 3 Nb, and corners with 6 Na. Through its 6 S, Nb shares edges with 6 Na and 6 Ca, and corners with 6 Na.", "No moments survive from a start with parallel spins.", "The band gap is indirect, from Γ to the zone-boundary point k = (0.5, 0.5, −0.5). The least direct gap lies at Γ. Here k is in the reciprocal axes of the conventional cell."]}, "run_times": {"relaxation_and_ground_state": ["The learned potential PET-MAD, first guess at the structure, which DFT may not use (12 atoms): 10 s on 4 vCPUs (AMD EPYC).", "r²SCAN single point, 2 runs (12 atoms): 10 s (180 k-points) and 21 s (36 k-points, spin-polarised) on 4 vCPUs.", "r²SCAN relaxation (12 atoms, 36 k-points, 5 steps): 21 s on 4 vCPUs (Intel Xeon).", "r²SCAN single point with band energies (12 atoms, 36 k-points, bands at 68 k-points): 4 s on 16 vCPUs (AMD EPYC).", "r²SCAN single point with band energies (12 atoms, 36 k-points, bands at 13 k-points): 6 s on 4 vCPUs (AMD EPYC).", "Together these used 5.6 vCPU-minutes."]}}